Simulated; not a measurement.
{"formula": "La2FeGeO6", "space_group": "P-1", "property": "lattice thermal conductivity", "of": {"temperature_K": 600}, "method": {"name": "the phonons' Boltzmann equation with three-phonon, four-phonon and isotope scattering but none by spins, and wave-like tunnelling between branches, on forces from r²SCAN+U", "program": "The DFT code, phono3py 4.13 and FourPhonon 1.3, with our own scripts for the force constants", "known_error": "In our tests near 300 K, some in PBEsol, crystals that were too anharmonic for this method or had imaginary modes came out at 0.3 to 4 times the measured value."}, "notes": ["The crystal is taken as perfectly ordered, and any mixing of its elements on one kind of site, as in a solid solution, would usually lower the conductivity, and greatly if their masses differ widely.", "The forces are those of the antiferromagnetic state that was calculated, at 0 K. Heat that the spins carry is left out, and so is their scattering of phonons. That scattering would lower the lattice's part, above all where the spins are disordered. In our test at 300 K, MnF₂, MnO and MnTe, and NiO and Fe₂O₃ with a U, came out at 0.7 to 1.4 times their measured conductivities, but Cr₂O₃ at 3.4 times.", "An element's sites are numbered in the order in which the structure lists them.", "Wavevectors q are in the reciprocal axes of the conventional cell.", "The remaining notes are on the crystal's structure and ground state.", "In our tests on oxides, the gap in r²SCAN with a U missed measured ones by 0.5 eV on average, and was about as often too wide as too narrow.", "r²SCAN+U can choose the wrong magnetic order, or give one to a crystal that really has none.", "With a U, an order of the d orbitals can distort a crystal far more than it really does."], "caution": "Some of these results are doubtful; see the notes after them.", "structure": {"cell": {"a": 5.465, "b": 5.482, "c": 5.528, "alpha": 61.04, "beta": 61.32, "gamma": 62.14}, "sites": [["La", "2i", 0.2471, 0.254, 0.2508], ["Fe", "1a", 0, 0, 0], ["Ge", "1h", 0.5, 0.5, 0.5], ["O", "2i", 0.1965, 0.3205, 0.7311], ["O", "2i", 0.2572, 0.8053, 0.6619], ["O", "2i", 0.3405, 0.7145, 0.1913]], "relaxed_in": "r²SCAN+U (U = 2.5 eV on Fe)", "starting_structure": "a calculated one from the Alexandria database"}, "values": {"conductivity_W_per_m_K": null}, "ground_state": {"method": "r²SCAN+U", "program": "dft", "energy_above_hull_meV_per_atom": 8, "magnetic_order": "antiferromagnetic"}, "notes_on_the_results": {"notes": ["The conductivity isn't settled, since at 600 K the calculated widths of its phonons are on average 8.7% of their frequencies, and we trust this perturbation theory only up to 8%. The fitted force constants give no imaginary phonon.", "The solution itself came to 1.60 W/(m K), as a mean over directions. That and the figures below may be far off, and count as no values. In our tests, crystals that were too anharmonic mostly came out at 0.4 to 0.9 times their measured conductivities, but CuI at 4 times. The force constants were fitted to the forces in 70 randomly displaced supercells, with Born charges found by perturbation theory with PBEsol+U, on the crystal as relaxed in that, with a U of 3.5 eV on Fe.", "By direction, the solution came to 1.65 W/(m K) along a, 1.59 along b and 1.47 along c, and its principal values are 1.39, 1.48 and 1.94. The lowest lies 39° from b.", "The heat capacity is 3.22 MJ/(m³ K). In displacements as large as classical thermal motion's, the cubic forces are 20% of the harmonic ones. The strongest bonds set that figure, which says little of a loosely held atom. Over all the modes, most of which carry little heat, the phonons' widths are on average 8.7% of their frequencies. Four-phonon collisions make 20% of the scattering of those that carry the heat.", "Half of the heat is carried by phonons below 88 cm⁻¹, and nine tenths below 503, in a spectrum that reaches 699. Half is carried by free paths of over 1.2 nm, in modes that hold 3.7% of the heat capacity. Half is carried by phonons that are faster than 2.5 km/s, and half by those that live longer than 0.65 ps. These medians follow whichever modes still carry the heat, so more scattering can raise them.", "By frequency, in steps of 100 cm⁻¹ from zero, the shares of the heat are 53, 14, 11, 4, 8 and 9%, with 2% above 600. By branch, counted from the lowest at each wavevector, the first 6 carry 16, 22, 13, 3, 2 and 2%, and the other 24 together 42%.", "These are the 8 modes with the largest shares of the heat on this mesh of 1,089 wavevectors, each with its number of equivalent wavevectors, its frequency, speed and lifetime, and their joint share: branch 3 at q = (1/11, 1/11, 0), ×2, 50 cm⁻¹, 6.2 km/s, 4.4 ps, 1.9%; branch 1 at q = (1/11, 0, 0), ×2, 19 cm⁻¹, 2.9 km/s, 15 ps, 1.4%; branch 3 at q = (1/11, 0, 0), ×2, 40 cm⁻¹, 5.9 km/s, 3.5 ps, 1.4%; branch 2 at q = (0, 0, 1/9), ×2, 26 cm⁻¹, 3.2 km/s, 9.1 ps, 1.2%; branch 3 at q = (0, 0, 1/9), ×2, 49 cm⁻¹, 5.7 km/s, 2.9 ps, 1.2%; branch 3 at q = (1/11, 1/11, 1/9), ×2, 42 cm⁻¹, 5.4 km/s, 3.0 ps, 1.1%; branch 3 at q = (0, 1/11, 0), ×2, 40 cm⁻¹, 5.8 km/s, 2.8 ps, 1.1%; branch 2 at q = (1/11, 1/11, 0), ×2, 25 cm⁻¹, 3.2 km/s, 9.2 ps, 1.1%. The modes nearest Γ also stand for the longer waves that the mesh misses, so their shares, and those of the lowest frequencies, depend on the mesh. The four-phonon rates are sampled at random, so the lifetime and share of a mode that is scattered mostly that way can be far off.", "It would be 18% higher without four-phonon scattering, the same with one isotope of each element, and 1% lower by relaxation times, which treat every collision as resisting the flow. Tunnelling between modes gives 41% of it, or 0.65 W/(m K), which is left out of the shares of the heat above. Our own correction for the longest sound waves, which phono3py's mesh samples poorly, gives 5% of the conductivity. In grains of 100 nm, whose walls scatter every phonon, it is 1.55 W/(m K), or 97% as much. That includes 0.65 W/(m K) of tunnelling, which was calculated again with the walls' scattering added to the modes' widths. Of the heat in those grains, tunnelling aside, half is carried below 99 cm⁻¹ and nine tenths below 506, and the lowest three branches carry 49%. With tunnelling, the conductivity within such a grain is 1.58 W/(m K) along a, 1.54 along b and 1.42 along c. Tunnelling isn't calculated again for the mean values without four-phonon scattering and with one isotope of each element, but is held at 0.65 W/(m K).", "By the fitted force constants, the lowest optical mode at Γ is 56 cm⁻¹, with 79% of its kinetic energy on O (42% on O1 and 28% on O2) and 21% on La; and the lowest mode of the waves that double the cell, at q = (0, 1/2, 1/2), is 46 cm⁻¹, with 64% of its kinetic energy on La and 36% on O (17% on O3 and 16% on O1). A mode can be low because its atoms are heavy, so these shares needn't show which atom is held most loosely.", "At 600 K its phonons are strongly damped. Heat then also shifts their frequencies, which is left out, and can change the value by a third or more.", "A separate calculation of its harmonic spectrum, by frozen waves, found no imaginary mode at its own wavevectors.", "The remaining notes are on the crystal's structure and ground state.", "The crystal's relaxation began in space group R-3 with 10 atoms in the primitive cell, and didn't keep that symmetry.", "The lowest calculated mixture of competing phases rests on the fitted energy of Fe, with which that metal's compounds are usually off by 0.1 eV for each of its atoms, and seldom by over 0.3. Alloys and other metal-rich compounds of Fe are left out in r²SCAN+U, and one of them might lower the mixture."]}, "run_times": {"this_property": ["Drawing of randomly displaced supercells: 2 s on 4 vCPUs (AMD EPYC).", "r²SCAN+U single point, 74 runs (spin-polarised): from 46 s (80 atoms, 4 k-points) to 5.3 min (100 atoms, 4 k-points) on 16 vCPUs, summing to 2.6 h.", "PBEsol+U single point, 4 runs (20 atoms, spin-polarised): from 19 s (24 k-points, light settings) to 50 s (36 k-points) on 4 vCPUs (Intel Xeon), summing to 1.9 min.", "PBEsol+U single point (20 atoms, 168 k-points, spin-polarised): 54 s on 16 vCPUs (Intel Xeon).", "PBEsol+U search for the lowest filling of the orbitals, 2 runs (20 atoms, 12 k-points, spin-polarised, light settings): 24 to 28 s each on 4 vCPUs (Intel Xeon).", "PBEsol+U relaxation (20 atoms, 36 k-points, spin-polarised, 8 steps): 21 s on 16 vCPUs (AMD EPYC).", "PBEsol+U single point with band energies, 2 runs (20 atoms, 168 k-points, spin-polarised): 27 s (bands at 39 k-points) and 84 s (bands at 155 k-points) on 16 vCPUs.", "PBEsol+U DFPT permittivity and Born charges with their ground state (20 atoms, 64 k-points, further k-points of its own for the field's response, spin-polarised): 6.0 min on 16 vCPUs (Intel Xeon).", "phono3py and FourPhonon, phonon Boltzmann transport with three-phonon scattering and randomly sampled four-phonon processes, after a fit of force constants to given forces (10 atoms, 1,089 three-phonon q-points): 15 min on 16 vCPUs (AMD EPYC).", "Together these used 48 vCPU-hours."]}}